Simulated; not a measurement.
{"formula": "LaTiNbO6", "space_group": "P-31c", "property": "refractive index and optical absorption", "method": {"name": "r²SCAN by independent particles, moved to HSE06's gap, without excitons, local fields, phonons or spin–orbit coupling", "program": "dft", "known_error": "In our tests on 54 crystals with direct gaps over 1.2 eV, it missed the refractive index measured below the gap by 3% on average, while Abbe numbers were about a quarter too high, and absorption near the edge was often only half the measured."}, "notes": ["r²SCAN misplaces the f levels of La, so the transitions from or to them are unreliable.", "The onsets share the error of HSE06's gap. In our tests on 35 oxides of early transition metals to which it gave over 4 eV, HSE06's gap was always wider than the measured one, mostly an edge of absorption, by 1.0 eV on average.", "Coordinates of k are in the reciprocal axes of the conventional cell.", "The remaining notes are on the crystal's structure and ground state.", "In a wide-gap oxide of Ti, V, Nb, Ta, Mo or W, the gap in r²SCAN is typically 0 to 15% below the measured edge of absorption, by our tests."], "structure": {"cell": {"a": 5.216, "c": 10.322}, "sites": [["La", "2b", 0, 0, 0], ["Ti", "2c", "1/3", "2/3", 0.25], ["Nb", "2d", "2/3", "1/3", 0.25], ["O", "12i", 0.0035, 0.3758, 0.1444]], "relaxed_in": "r²SCAN", "starting_structure": "a calculated one from the Alexandria database"}, "values": {"refractive_index_at_long_wavelengths": 2.11, "electronic_permittivity": 4.46, "refractive_index_at_589_nm": 2.17, "refractive_index_at_589_nm_by_polarisation": {"across c": 2.2, "along c": 2.1}, "birefringence_at_long_wavelengths": 0.086, "birefringence_at_589_nm": 0.095, "abbe_number": 28, "onset_of_direct_absorption_at_1_per_μm_eV": 5.2, "onset_above_band_gap_eV": 0.15, "onset_of_direct_absorption_at_10_per_μm_eV": 5.36, "direct_absorption_at_589_nm_per_μm": 0, "efficiency_of_an_ideal_solar_cell_0.5_μm_thick_by_direct_absorption_percent": 0.0}, "ground_state": {"method": "r²SCAN", "program": "dft", "energy_above_hull_meV_per_atom": 23, "magnetic_order": "none"}, "notes_on_the_results": {"notes": ["Every transition is moved up by 1.20 eV, which makes the least direct gap 5.12 eV, as in HSE06. The band gap in HSE06 is 5.05 eV, and without phonons nothing is absorbed between the two.", "The transition across r²SCAN's least direct gap, at a point near k = (0.59, −0.18, 0.12), is forbidden or nearly so: its Kane energy 2|p|²/m is under 0.01 eV. The first transition at that point whose mean Kane energy is 1 eV or more lies 0.56 eV higher.", "The polarisations' onsets lie close together: their spread, from where one reaches 1 per μm to where all do, is 0.06 eV.", "Up to 12 eV, the mean ε₂, smoothed by 0.1 eV, has peaks of 7.5 at 6.2 eV, 5.2 at 9.1 eV and 5.7 at 10.8 eV.", "The remaining notes are on the crystal's structure and ground state.", "The crystal lies 23 meV per atom above another structure of this formula, one from the Materials Project in space group Pna2_1."]}, "run_times": {"this_property": ["HSE06 single point with band energies (18 atoms, 32 k-points, bands at 3 k-points): 24 s on 16 vCPUs (AMD EPYC).", "r²SCAN single point with independent-particle optics (18 atoms, 75 k-points, 169 bands, k·p interpolation between the k-points): 56 s on 4 vCPUs (AMD EPYC).", "r²SCAN single point with independent-particle optics (18 atoms, 75 k-points, 1 k-point for the optics, 75 empty bands): 16 s on 4 vCPUs (AMD EPYC).", "Together these used 11 vCPU-minutes."]}}